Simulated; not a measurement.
{"material": "amorphous BNbO₄ on GaN", "family": "amorphous insulators on GaN and silicon carbide", "design": {"channel": "GaN", "host": "B", "guest": "Nb", "share": 0.5, "nitrogen": 0}, "what": "one periodic stack of amorphous BNbO₄ and GaN(0001), with two interfaces", "formula": "Ga120Nb19B19H18N120O85", "method": "Quenched from the melt with the learned potential PET-MAD, and partly relaxed in r²SCAN with the channel's inner planes held. The barriers use this stack's line-up, HSE06 edges for the channel, and dielectric-dependent PBE0 edges for the vibrating glass. The channel is two mirrored halves, whose backs are capped with hydrogen and face each other across a gap.", "check_against_measurements": {"summary": "Barriers for holes were compared with 18 photoemission values from three groups, mostly of simple oxides on GaN. A change of insulator within one group's values was 0.63 eV off, against 1.03 eV for predicting no change, but among the metal oxides alone it was hardly better than predicting no change. Barriers for electrons failed the same check (1.6 eV off, no better than no change), and oxynitrides, the interface's own dipole and the other properties are unchecked.", "properties": {"barrier for holes": {"bar": "missed, with an error in a change of 0.63 eV, where 0.5 was allowed and predicting no change gives 1.03", "least_change_taken_as_resolved": "0.65 eV"}}, "failed": {"barrier for electrons": "an error in a change of 1.63 eV, against a bar of 0.50 and 1.60 for predicting no change"}}, "known_limit": "Against 12 measured cases on GaN and SiC, ten of this method's conduction edges were within about 0.8 eV, as often high as low. MgO's was about 3 eV too low, and that of an oxide of Al and Ti 1.5 eV too high. So a change in the barrier for electrons between insulators was no better than predicting none.", "caveats": ["By our own rule, a cell is partly crystallised if its cations' strongest Bragg peak is over half a perfect crystal's. Glassy ones have 0.15 to 0.4 of it, and some lie between.", "The hybrid's gaps of these glasses can miss those of real films by about 2 eV either way. Silica's is 9.9 eV against a measured 8.9 (Afanas'ev and Stesmans, 2000), and MgO's barriers on GaN are 2.3 eV for holes and 0.1 for electrons, against a measured 1.2 and 2.8 (Supardan and colleagues, 2019)."], "quench_ps": 13.8, "partly_crystallised": false, "strongest_bragg_peak_of_the_cations": 0.209, "barriers_ev": {"electrons": 0.555, "holes": 2.306}, "r2scan_gap_at_one_k_point_ev": 2.071, "largest_force_left_ev_angstrom": 0.155, "structure_from_learned_potential": {"lattice_angstrom": [[9.567, 5.524, 0.0], [-9.567, 5.524, 0.0], [0.0, 0.0, 49.802]], "sites_fractional": [["Ga", 0.0083, 0.5081, 0.5644], ["Ga", 0.1678, 0.8348, 0.5622], ["Ga", 0.0052, 0.9987, 0.564], ["Ga", 0.1561, 0.3284, 0.5654], ["Ga", 0.335, 0.6683, 0.5616], ["Ga", 0.3347, 0.1715, 0.5615], ["Ga", 0.5053, 0.5043, 0.5621], ["Ga", 0.6697, 0.8351, 0.5628], ["Ga", 0.4995, 0.9984, 0.5642], ["Ga", 0.6676, 0.3322, 0.5644], ["Ga", 0.8365, 0.6674, 0.562], ["Ga", 0.8329, 0.1701, 0.5599], ["N", 0.1699, 0.6706, 0.5489], ["N", 0.3359, 0.0039, 0.5508], ["N", 0.166, 0.1693, 0.5506], ["N", 0.3304, 0.4946, 0.552], ["N", 0.5048, 0.8362, 0.5501], ["N", 0.5056, 0.337, 0.5499], ["N", 0.67, 0.6698, 0.5493], ["N", 0.8382, 0.0027, 0.5511], ["N", 0.6631, 0.1659, 0.55], ["N", 0.8351, 0.4981, 0.5516], ["N", 0.0011, 0.8329, 0.5493], ["N", 0.0008, 0.3392, 0.5496], ["Ga", 0.1664, 0.6668, 0.5107], ["Ga", 0.3339, 0.0002, 0.5114], ["Ga", 0.166, 0.1673, 0.5115], ["Ga", 0.3322, 0.4983, 0.5119], ["Ga", 0.5009, 0.8342, 0.5112], ["Ga", 0.5016, 0.334, 0.5111], ["Ga", 0.6673, 0.6672, 0.5108], ["Ga", 0.8344, 0.9998, 0.5115], ["Ga", 0.6653, 0.1667, 0.5111], ["Ga", 0.8338, 0.4991, 0.5119], ["Ga", 0.0003, 0.8334, 0.5109], ["Ga", 0.0013, 0.3354, 0.5111], ["N", 0.0, 0.5, 0.4984], ["N", 0.1667, 0.8333, 0.4984], ["N", 0.0, 0.0, 0.4984], ["N", 0.1667, 0.3333, 0.4984], ["N", 0.3333, 0.6667, 0.4984], ["N", 0.3333, 0.1667, 0.4984], ["N", 0.5, 0.5, 0.4984], ["N", 0.6667, 0.8333, 0.4984], ["N", 0.5, 0.0, 0.4984], ["N", 0.6667, 0.3333, 0.4984], ["N", 0.8333, 0.6667, 0.4984], ["N", 0.8333, 0.1667, 0.4984], ["Ga", 0.0, 0.5, 0.4591], ["Ga", 0.1667, 0.8333, 0.4591], ["Ga", 0.0, 0.0, 0.4591], ["Ga", 0.1667, 0.3333, 0.4591], ["Ga", 0.3333, 0.6667, 0.4591], ["Ga", 0.3333, 0.1667, 0.4591], ["Ga", 0.5, 0.5, 0.4591], ["Ga", 0.6667, 0.8333, 0.4591], ["Ga", 0.5, 0.0, 0.4591], ["Ga", 0.6667, 0.3333, 0.4591], ["Ga", 0.8333, 0.6667, 0.4591], ["Ga", 0.8333, 0.1667, 0.4591], ["N", 0.1667, 0.6667, 0.4462], ["N", 0.3333, 1.0, 0.4462], ["N", 0.1667, 0.1667, 0.4462], ["N", 0.3333, 0.5, 0.4462], ["N", 0.5, 0.8333, 0.4462], ["N", 0.5, 0.3333, 0.4462], ["N", 0.6667, 0.6667, 0.4462], ["N", 0.8333, 1.0, 0.4462], ["N", 0.6667, 0.1667, 0.4462], ["N", 0.8333, 0.5, 0.4462], ["N", 0.0, 0.8333, 0.4462], ["N", 1.0, 0.3333, 0.4462], ["Ga", 0.1667, 0.6667, 0.4069], ["Ga", 0.3333, 1.0, 0.4069], ["Ga", 0.1667, 0.1667, 0.4069], ["Ga", 0.3333, 0.5, 0.4069], ["Ga", 0.5, 0.8333, 0.4069], ["Ga", 0.5, 0.3333, 0.4069], ["Ga", 0.6667, 0.6667, 0.4069], ["Ga", 0.8333, 1.0, 0.4069], ["Ga", 0.6667, 0.1667, 0.4069], ["Ga", 0.8333, 0.5, 0.4069], ["Ga", 0.0, 0.8333, 0.4069], ["Ga", 1.0, 0.3333, 0.4069], ["N", 0.0, 0.5, 0.3941], ["N", 0.1667, 0.8333, 0.3941], ["N", 0.0, 0.0, 0.3941], ["N", 0.1667, 0.3333, 0.3941], ["N", 0.3333, 0.6667, 0.3941], ["N", 0.3333, 0.1667, 0.3941], ["N", 0.5, 0.5, 0.3941], ["N", 0.6667, 0.8333, 0.3941], ["N", 0.5, 0.0, 0.3941], ["N", 0.6667, 0.3333, 0.3941], ["N", 0.8333, 0.6667, 0.3941], ["N", 0.8333, 0.1667, 0.3941], ["Ga", 0.0, 0.5, 0.3548], ["Ga", 0.1667, 0.8333, 0.3548], ["Ga", 0.0, 0.0, 0.3548], ["Ga", 0.1667, 0.3333, 0.3548], ["Ga", 0.3333, 0.6667, 0.3548], ["Ga", 0.3333, 0.1667, 0.3548], ["Ga", 0.5, 0.5, 0.3548], ["Ga", 0.6667, 0.8333, 0.3548], ["Ga", 0.5, 0.0, 0.3548], ["Ga", 0.6667, 0.3333, 0.3548], ["Ga", 0.8333, 0.6667, 0.3548], ["Ga", 0.8333, 0.1667, 0.3548], ["N", 0.1667, 0.6667, 0.3419], ["N", 0.3333, 1.0, 0.3419], ["N", 0.1667, 0.1667, 0.3419], ["N", 0.3333, 0.5, 0.3419], ["N", 0.5, 0.8333, 0.3419], ["N", 0.5, 0.3333, 0.3419], ["N", 0.6667, 0.6667, 0.3419], ["N", 0.8333, 1.0, 0.3419], ["N", 0.6667, 0.1667, 0.3419], ["N", 0.8333, 0.5, 0.3419], ["N", 0.0, 0.8333, 0.3419], ["N", 1.0, 0.3333, 0.3419], ["H", 0.3333, 1.0, 0.3214], ["H", 0.1667, 0.1667, 0.3214], ["H", 0.3333, 0.5, 0.3214], ["H", 0.5, 0.8333, 0.3214], ["H", 0.6667, 0.6667, 0.3214], ["H", 0.6667, 0.1667, 0.3214], ["H", 0.8333, 0.5, 0.3214], ["H", 0.0, 0.8333, 0.3214], ["H", 1.0, 0.3333, 0.3214], ["Ga", 0.0009, 0.5101, 0.0007], ["Ga", 0.1675, 0.8401, 0.0002], ["Ga", 0.0012, 0.0084, 0.0004], ["Ga", 0.1664, 0.335, 0.0014], ["Ga", 0.3316, 0.6667, 0.9995], ["Ga", 0.3303, 0.1651, 0.9997], ["Ga", 0.4949, 0.4989, 0.0001], ["Ga", 0.6642, 0.8357, 0.0007], ["Ga", 0.4987, 0.0018, 0.0014], ["Ga", 0.6663, 0.3365, 0.0004], ["Ga", 0.8304, 0.6747, 0.9998], ["Ga", 0.8339, 0.1717, 0.0009], ["N", 0.1691, 0.6741, 0.013], ["N", 0.3331, 0.0015, 0.0136], ["N", 0.1684, 0.1692, 0.0141], ["N", 0.3312, 0.5016, 0.0135], ["N", 0.4961, 0.8337, 0.0131], ["N", 0.4977, 0.3323, 0.0124], ["N", 0.6612, 0.667, 0.0129], ["N", 0.832, 0.0036, 0.0132], ["N", 0.6664, 0.1704, 0.0134], ["N", 0.8312, 0.5068, 0.0124], ["N", 0.9991, 0.8387, 0.0124], ["N", 0.9988, 0.3413, 0.0127], ["Ga", 0.1679, 0.6681, 0.052], ["Ga", 0.3332, 0.0003, 0.0523], ["Ga", 0.1673, 0.1668, 0.0525], ["Ga", 0.3332, 0.5003, 0.0522], ["Ga", 0.499, 0.8329, 0.0521], ["Ga", 0.4993, 0.3327, 0.0518], ["Ga", 0.6657, 0.6664, 0.052], ["Ga", 0.8333, 0.0004, 0.0522], ["Ga", 0.6667, 0.1672, 0.0523], ["Ga", 0.833, 0.501, 0.0519], ["Ga", 0.0001, 0.8341, 0.0518], ["Ga", 1.0, 0.3345, 0.0521], ["N", 0.0, 0.5, 0.065], ["N", 0.1667, 0.8333, 0.065], ["N", 0.0, 0.0, 0.065], ["N", 0.1667, 0.3333, 0.065], ["N", 0.3333, 0.6667, 0.065], ["N", 0.3333, 0.1667, 0.065], ["N", 0.5, 0.5, 0.065], ["N", 0.6667, 0.8333, 0.065], ["N", 0.5, 0.0, 0.065], ["N", 0.6667, 0.3333, 0.065], ["N", 0.8333, 0.6667, 0.065], ["N", 0.8333, 0.1667, 0.065], ["Ga", 0.0, 0.5, 0.1043], ["Ga", 0.1667, 0.8333, 0.1043], ["Ga", 0.0, 0.0, 0.1043], ["Ga", 0.1667, 0.3333, 0.1043], ["Ga", 0.3333, 0.6667, 0.1043], ["Ga", 0.3333, 0.1667, 0.1043], ["Ga", 0.5, 0.5, 0.1043], ["Ga", 0.6667, 0.8333, 0.1043], ["Ga", 0.5, 0.0, 0.1043], ["Ga", 0.6667, 0.3333, 0.1043], ["Ga", 0.8333, 0.6667, 0.1043], ["Ga", 0.8333, 0.1667, 0.1043], ["N", 0.1667, 0.6667, 0.1172], ["N", 0.3333, 1.0, 0.1172], ["N", 0.1667, 0.1667, 0.1172], ["N", 0.3333, 0.5, 0.1172], ["N", 0.5, 0.8333, 0.1172], ["N", 0.5, 0.3333, 0.1172], ["N", 0.6667, 0.6667, 0.1172], ["N", 0.8333, 1.0, 0.1172], ["N", 0.6667, 0.1667, 0.1172], ["N", 0.8333, 0.5, 0.1172], ["N", 0.0, 0.8333, 0.1172], ["N", 1.0, 0.3333, 0.1172], ["Ga", 0.1667, 0.6667, 0.1564], ["Ga", 0.3333, 1.0, 0.1564], ["Ga", 0.1667, 0.1667, 0.1564], ["Ga", 0.3333, 0.5, 0.1564], ["Ga", 0.5, 0.8333, 0.1564], ["Ga", 0.5, 0.3333, 0.1564], ["Ga", 0.6667, 0.6667, 0.1564], ["Ga", 0.8333, 1.0, 0.1564], ["Ga", 0.6667, 0.1667, 0.1564], ["Ga", 0.8333, 0.5, 0.1564], ["Ga", 0.0, 0.8333, 0.1564], ["Ga", 1.0, 0.3333, 0.1564], ["N", 0.0, 0.5, 0.1693], ["N", 0.1667, 0.8333, 0.1693], ["N", 0.0, 0.0, 0.1693], ["N", 0.1667, 0.3333, 0.1693], ["N", 0.3333, 0.6667, 0.1693], ["N", 0.3333, 0.1667, 0.1693], ["N", 0.5, 0.5, 0.1693], ["N", 0.6667, 0.8333, 0.1693], ["N", 0.5, 0.0, 0.1693], ["N", 0.6667, 0.3333, 0.1693], ["N", 0.8333, 0.6667, 0.1693], ["N", 0.8333, 0.1667, 0.1693], ["Ga", 0.0, 0.5, 0.2086], ["Ga", 0.1667, 0.8333, 0.2086], ["Ga", 0.0, 0.0, 0.2086], ["Ga", 0.1667, 0.3333, 0.2086], ["Ga", 0.3333, 0.6667, 0.2086], ["Ga", 0.3333, 0.1667, 0.2086], ["Ga", 0.5, 0.5, 0.2086], ["Ga", 0.6667, 0.8333, 0.2086], ["Ga", 0.5, 0.0, 0.2086], ["Ga", 0.6667, 0.3333, 0.2086], ["Ga", 0.8333, 0.6667, 0.2086], ["Ga", 0.8333, 0.1667, 0.2086], ["N", 0.1667, 0.6667, 0.2215], ["N", 0.3333, 1.0, 0.2215], ["N", 0.1667, 0.1667, 0.2215], ["N", 0.3333, 0.5, 0.2215], ["N", 0.5, 0.8333, 0.2215], ["N", 0.5, 0.3333, 0.2215], ["N", 0.6667, 0.6667, 0.2215], ["N", 0.8333, 1.0, 0.2215], ["N", 0.6667, 0.1667, 0.2215], ["N", 0.8333, 0.5, 0.2215], ["N", 0.0, 0.8333, 0.2215], ["N", 1.0, 0.3333, 0.2215], ["H", 0.3333, 1.0, 0.2419], ["H", 0.1667, 0.1667, 0.2419], ["H", 0.3333, 0.5, 0.2419], ["H", 0.5, 0.8333, 0.2419], ["H", 0.6667, 0.6667, 0.2419], ["H", 0.6667, 0.1667, 0.2419], ["H", 0.8333, 0.5, 0.2419], ["H", 0.0, 0.8333, 0.2419], ["H", 1.0, 0.3333, 0.2419], ["B", 0.7027, 0.4274, 0.9424], ["B", 0.0057, 0.218, 0.8072], ["O", 0.2219, 0.5396, 0.6448], ["O", 0.449, 0.7397, 0.7493], ["O", 0.5538, 0.3365, 0.7932], ["O", 0.7784, 0.5768, 0.6807], ["O", 0.2073, 0.4881, 0.761], ["O", 0.3401, 0.4122, 0.6351], ["O", 0.5067, 0.0323, 0.9643], ["O", 0.817, 0.1804, 0.9636], ["Nb", 0.1324, 0.4696, 0.8435], ["Nb", 0.6599, 0.1188, 0.9429], ["O", 0.3938, 0.4626, 0.8013], ["O", 0.6848, 0.1925, 0.8684], ["O", 0.0027, 0.6132, 0.8991], ["O", 0.0883, 0.2934, 0.601], ["O", 0.9516, 0.3539, 0.8528], ["O", 0.3048, 0.1294, 0.9634], ["O", 0.8876, 0.8246, 0.6411], ["Nb", 0.053, 0.6921, 0.9362], ["O", 0.5329, 0.769, 0.7985], ["B", 0.2683, 0.7221, 0.8236], ["O", 0.1309, 0.2808, 0.7151], ["O", 0.3842, 0.3938, 0.9197], ["O", 0.5193, 0.4108, 0.6961], ["O", 0.6887, 0.8202, 0.5997], ["Nb", 0.7321, 0.2395, 0.6286], ["O", 0.8825, 0.0829, 0.8823], ["O", 0.4328, 0.2353, 0.7433], ["Nb", 0.7193, 0.1568, 0.744], ["B", 0.8475, 0.7822, 0.9413], ["O", 0.3762, 0.862, 0.6358], ["O", 0.846, 0.6769, 0.5991], ["O", 0.1162, 0.3451, 0.8152], ["O", 0.7745, 0.8375, 0.9289], ["O", 0.0302, 0.9099, 0.8729], ["B", 0.2412, 0.4303, 0.6488], ["O", 0.2295, 0.7174, 0.9292], ["O", 0.337, 0.6881, 0.5973], ["Nb", 0.2141, 0.3481, 0.9062], ["O", 0.2269, 0.2471, 0.7653], ["O", 0.531, 0.0195, 0.6004], ["O", 0.6008, 0.07, 0.6441], ["O", 0.837, 0.2032, 0.5965], ["Nb", 0.529, 0.7985, 0.7171], ["O", 0.9626, 0.8068, 0.9262], ["O", 0.0208, 0.5822, 0.9658], ["B", 0.4831, 0.4367, 0.9405], ["O", 0.9046, 0.2533, 0.7379], ["O", 0.1803, 0.335, 0.6695], ["O", 0.7606, 0.3755, 0.656], ["Nb", 0.6244, 0.6136, 0.686], ["O", 0.9253, 0.2824, 0.6366], ["O", 0.6482, 0.4988, 0.6419], ["O", 0.2612, 0.6131, 0.8083], ["O", 0.4837, 0.5235, 0.7549], ["Nb", 0.487, 0.2411, 0.7088], ["B", 0.2547, 0.6146, 0.9402], ["B", 0.7017, 0.281, 0.8885], ["O", 0.643, 0.8554, 0.9654], ["O", 0.6819, 0.3377, 0.963], ["B", 0.3154, 0.6156, 0.6959], ["O", 0.6815, 0.7534, 0.7118], ["O", 0.4563, 0.465, 0.9647], ["O", 0.2058, 0.4954, 0.9247], ["B", 0.6921, 0.8831, 0.9404], ["O", 0.2104, 0.0258, 0.648], ["O", 0.1891, 0.1906, 0.8845], ["Nb", 0.8176, 0.138, 0.8561], ["O", 0.4428, 0.2227, 0.65], ["O", 0.7795, 0.4224, 0.884], ["O", 0.0437, 0.9817, 0.599], ["O", 0.1316, 0.298, 0.966], ["O", 0.1742, 0.8318, 0.5989], ["O", 0.621, 0.7046, 0.6557], ["Nb", 0.0721, 0.8789, 0.6265], ["B", 0.6071, 0.2493, 0.7903], ["O", 0.6617, 0.9697, 0.9248], ["Nb", 0.2037, 0.6754, 0.6223], ["B", 0.7377, 0.4837, 0.6597], ["Nb", 0.7245, 0.707, 0.621], ["O", 0.6992, 0.2749, 0.7697], ["O", 0.0621, 0.1824, 0.9255], ["B", 0.4908, 0.9707, 0.6262], ["O", 0.5621, 0.1355, 0.8064], ["O", 0.9188, 0.1289, 0.8257], ["B", 0.063, 0.1736, 0.9538], ["O", 0.32, 0.6344, 0.9635], ["O", 0.0012, 0.0417, 0.964], ["O", 0.5532, 0.5231, 0.5987], ["O", 0.6575, 0.3157, 0.603], ["O", 0.2132, 0.0076, 0.9224], ["O", 0.3433, 0.0908, 0.6888], ["O", 0.1799, 0.6669, 0.845], ["Nb", 0.0686, 0.0121, 0.9005], ["O", 0.8339, 0.5018, 0.9298], ["O", 0.0525, 0.543, 0.6003], ["Nb", 0.1012, 0.3056, 0.7524], ["B", 0.9647, 0.2645, 0.6113], ["Nb", 0.3979, 0.6108, 0.7816], ["B", 0.869, 0.513, 0.9025], ["Nb", 0.461, 0.3563, 0.6219], ["O", 0.0835, 0.7274, 0.6428], ["Nb", 0.4214, 0.3591, 0.7728], ["O", 0.8159, 0.7035, 0.9637], ["O", 0.6446, 0.227, 0.7153], ["O", 0.3552, 0.2262, 0.5973], ["Nb", 0.5557, 0.9573, 0.807], ["O", 0.6375, 0.9895, 0.7193], ["O", 0.9788, 0.1885, 0.7807], ["B", 0.2329, 0.0086, 0.9499], ["O", 0.2252, 0.4446, 0.8717], ["O", 0.4321, 0.5969, 0.6962], ["O", 0.1849, 0.5062, 0.6991], ["O", 0.6529, 0.2284, 0.9137], ["B", 0.1622, 0.3717, 0.6944], ["O", 0.6551, 0.0209, 0.7729], ["O", 0.3588, 0.7556, 0.6979], ["O", 0.3591, 0.857, 0.817], ["B", 0.3297, 0.109, 0.6616], ["O", 0.6527, 0.9803, 0.8377], ["O", 0.6068, 0.4531, 0.9314], ["O", 0.1682, 0.8743, 0.9623]]}, "structure_after_r2scan": {"lattice_angstrom": [[9.567, 5.524, 0.0], [-9.567, 5.524, 0.0], [0.0, 0.0, 49.802]], "sites_fractional": [["Ga", 0.007, 0.5051, 0.5644], ["Ga", 0.1666, 0.8317, 0.5625], ["Ga", 0.0034, 0.9956, 0.5642], ["Ga", 0.155, 0.3254, 0.5654], ["Ga", 0.3336, 0.6655, 0.562], ["Ga", 0.3341, 0.1688, 0.5619], ["Ga", 0.503, 0.5006, 0.5625], ["Ga", 0.6682, 0.8315, 0.5633], ["Ga", 0.499, 0.9959, 0.5643], ["Ga", 0.6679, 0.3292, 0.5644], ["Ga", 0.8353, 0.6647, 0.5621], ["Ga", 0.8321, 0.1667, 0.5599], ["N", 0.1689, 0.6681, 0.5491], ["N", 0.335, 0.0013, 0.5511], ["N", 0.1652, 0.1661, 0.5508], ["N", 0.3293, 0.4922, 0.5521], ["N", 0.5035, 0.8331, 0.5505], ["N", 0.505, 0.3343, 0.5503], ["N", 0.6684, 0.6664, 0.5497], ["N", 0.8364, 0.9986, 0.5512], ["N", 0.6627, 0.163, 0.55], ["N", 0.8345, 0.496, 0.5515], ["N", 0.0002, 0.8303, 0.5494], ["N", 0.9997, 0.3364, 0.5497], ["Ga", 0.1663, 0.6666, 0.5108], ["Ga", 0.3338, 0.9999, 0.5115], ["Ga", 0.1659, 0.167, 0.5116], ["Ga", 0.332, 0.4981, 0.512], ["Ga", 0.5008, 0.8339, 0.5114], ["Ga", 0.5015, 0.3338, 0.5112], ["Ga", 0.6671, 0.6669, 0.5109], ["Ga", 0.834, 0.9991, 0.5115], ["Ga", 0.6652, 0.1663, 0.5111], ["Ga", 0.8338, 0.499, 0.5118], ["Ga", 0.0002, 0.8331, 0.5109], ["Ga", 0.0012, 0.3351, 0.5111], ["N", 0.0, 0.5, 0.4984], ["N", 0.1667, 0.8333, 0.4984], ["N", 0.0, 0.0, 0.4984], ["N", 0.1667, 0.3333, 0.4984], ["N", 0.3333, 0.6667, 0.4984], ["N", 0.3333, 0.1667, 0.4984], ["N", 0.5, 0.5, 0.4984], ["N", 0.6667, 0.8333, 0.4984], ["N", 0.5, 0.0, 0.4984], ["N", 0.6667, 0.3333, 0.4984], ["N", 0.8333, 0.6667, 0.4984], ["N", 0.8333, 0.1667, 0.4984], ["Ga", 0.0, 0.5, 0.4591], ["Ga", 0.1667, 0.8333, 0.4591], ["Ga", 0.0, 0.0, 0.4591], ["Ga", 0.1667, 0.3333, 0.4591], ["Ga", 0.3333, 0.6667, 0.4591], ["Ga", 0.3333, 0.1667, 0.4591], ["Ga", 0.5, 0.5, 0.4591], ["Ga", 0.6667, 0.8333, 0.4591], ["Ga", 0.5, 0.0, 0.4591], ["Ga", 0.6667, 0.3333, 0.4591], ["Ga", 0.8333, 0.6667, 0.4591], ["Ga", 0.8333, 0.1667, 0.4591], ["N", 0.1667, 0.6667, 0.4462], ["N", 0.3333, 1.0, 0.4462], ["N", 0.1667, 0.1667, 0.4462], ["N", 0.3333, 0.5, 0.4462], ["N", 0.5, 0.8333, 0.4462], ["N", 0.5, 0.3333, 0.4462], ["N", 0.6667, 0.6667, 0.4462], ["N", 0.8333, 1.0, 0.4462], ["N", 0.6667, 0.1667, 0.4462], ["N", 0.8333, 0.5, 0.4462], ["N", 0.0, 0.8333, 0.4462], ["N", 1.0, 0.3333, 0.4462], ["Ga", 0.1667, 0.6667, 0.4069], ["Ga", 0.3333, 1.0, 0.4069], ["Ga", 0.1667, 0.1667, 0.4069], ["Ga", 0.3333, 0.5, 0.4069], ["Ga", 0.5, 0.8333, 0.4069], ["Ga", 0.5, 0.3333, 0.4069], ["Ga", 0.6667, 0.6667, 0.4069], ["Ga", 0.8333, 1.0, 0.4069], ["Ga", 0.6667, 0.1667, 0.4069], ["Ga", 0.8333, 0.5, 0.4069], ["Ga", 0.0, 0.8333, 0.4069], ["Ga", 1.0, 0.3333, 0.4069], ["N", 0.0, 0.5, 0.3941], ["N", 0.1667, 0.8333, 0.3941], ["N", 0.0, 0.0, 0.3941], ["N", 0.1667, 0.3333, 0.3941], ["N", 0.3333, 0.6667, 0.3941], ["N", 0.3333, 0.1667, 0.3941], ["N", 0.5, 0.5, 0.3941], ["N", 0.6667, 0.8333, 0.3941], ["N", 0.5, 0.0, 0.3941], ["N", 0.6667, 0.3333, 0.3941], ["N", 0.8333, 0.6667, 0.3941], ["N", 0.8333, 0.1667, 0.3941], ["Ga", 0.0, 0.5, 0.3548], ["Ga", 0.1667, 0.8333, 0.3548], ["Ga", 0.0, 0.0, 0.3548], ["Ga", 0.1667, 0.3333, 0.3548], ["Ga", 0.3333, 0.6667, 0.3548], ["Ga", 0.3333, 0.1667, 0.3548], ["Ga", 0.5, 0.5, 0.3548], ["Ga", 0.6667, 0.8333, 0.3548], ["Ga", 0.5, 0.0, 0.3548], ["Ga", 0.6667, 0.3333, 0.3548], ["Ga", 0.8333, 0.6667, 0.3548], ["Ga", 0.8333, 0.1667, 0.3548], ["N", 0.1667, 0.6667, 0.3419], ["N", 0.3333, 1.0, 0.3419], ["N", 0.1667, 0.1667, 0.3419], ["N", 0.3333, 0.5, 0.3419], ["N", 0.5, 0.8333, 0.3419], ["N", 0.5, 0.3333, 0.3419], ["N", 0.6667, 0.6667, 0.3419], ["N", 0.8333, 1.0, 0.3419], ["N", 0.6667, 0.1667, 0.3419], ["N", 0.8333, 0.5, 0.3419], ["N", 0.0, 0.8333, 0.3419], ["N", 1.0, 0.3333, 0.3419], ["H", 0.3333, 1.0, 0.3214], ["H", 0.1667, 0.1667, 0.3214], ["H", 0.3333, 0.5, 0.3214], ["H", 0.5, 0.8333, 0.3214], ["H", 0.6667, 0.6667, 0.3214], ["H", 0.6667, 0.1667, 0.3214], ["H", 0.8333, 0.5, 0.3214], ["H", 0.0, 0.8333, 0.3214], ["H", 1.0, 0.3333, 0.3214], ["Ga", 0.0009, 0.506, 0.0006], ["Ga", 0.1667, 0.8379, 0.0001], ["Ga", 0.0011, 0.0074, 0.9997], ["Ga", 0.1655, 0.332, 0.0009], ["Ga", 0.3312, 0.6641, 0.9986], ["Ga", 0.3299, 0.1627, 0.0], ["Ga", 0.495, 0.4955, 0.9996], ["Ga", 0.6656, 0.8373, 0.0008], ["Ga", 0.4973, 0.9998, 0.0019], ["Ga", 0.6661, 0.3342, 0.0009], ["Ga", 0.8342, 0.6708, 0.9993], ["Ga", 0.8331, 0.1698, 0.0009], ["N", 0.1694, 0.6723, 0.0127], ["N", 0.3322, 0.9989, 0.0138], ["N", 0.1678, 0.1672, 0.014], ["N", 0.3317, 0.4997, 0.0129], ["N", 0.4961, 0.8309, 0.0128], ["N", 0.4973, 0.3305, 0.0127], ["N", 0.6644, 0.6669, 0.0112], ["N", 0.833, 0.0028, 0.0133], ["N", 0.6656, 0.1675, 0.0136], ["N", 0.8329, 0.5046, 0.0127], ["N", 0.9991, 0.8378, 0.0123], ["N", 0.9986, 0.3382, 0.0128], ["Ga", 0.168, 0.6681, 0.0519], ["Ga", 0.3329, 0.9999, 0.0525], ["Ga", 0.167, 0.1665, 0.0524], ["Ga", 0.3331, 0.5001, 0.0519], ["Ga", 0.4987, 0.8324, 0.052], ["Ga", 0.4991, 0.3325, 0.0519], ["Ga", 0.6664, 0.6664, 0.0515], ["Ga", 0.8339, 0.0006, 0.0522], ["Ga", 0.6667, 0.1668, 0.0524], ["Ga", 0.8335, 0.5009, 0.052], ["Ga", 0.0, 0.8343, 0.0517], ["Ga", 0.9999, 0.3341, 0.0521], ["N", 0.0, 0.5, 0.065], ["N", 0.1667, 0.8333, 0.065], ["N", 0.0, 0.0, 0.065], ["N", 0.1667, 0.3333, 0.065], ["N", 0.3333, 0.6667, 0.065], ["N", 0.3333, 0.1667, 0.065], ["N", 0.5, 0.5, 0.065], ["N", 0.6667, 0.8333, 0.065], ["N", 0.5, 0.0, 0.065], ["N", 0.6667, 0.3333, 0.065], ["N", 0.8333, 0.6667, 0.065], ["N", 0.8333, 0.1667, 0.065], ["Ga", 0.0, 0.5, 0.1043], ["Ga", 0.1667, 0.8333, 0.1043], ["Ga", 0.0, 0.0, 0.1043], ["Ga", 0.1667, 0.3333, 0.1043], ["Ga", 0.3333, 0.6667, 0.1043], ["Ga", 0.3333, 0.1667, 0.1043], ["Ga", 0.5, 0.5, 0.1043], ["Ga", 0.6667, 0.8333, 0.1043], ["Ga", 0.5, 0.0, 0.1043], ["Ga", 0.6667, 0.3333, 0.1043], ["Ga", 0.8333, 0.6667, 0.1043], ["Ga", 0.8333, 0.1667, 0.1043], ["N", 0.1667, 0.6667, 0.1172], ["N", 0.3333, 1.0, 0.1172], ["N", 0.1667, 0.1667, 0.1172], ["N", 0.3333, 0.5, 0.1172], ["N", 0.5, 0.8333, 0.1172], ["N", 0.5, 0.3333, 0.1172], ["N", 0.6667, 0.6667, 0.1172], ["N", 0.8333, 1.0, 0.1172], ["N", 0.6667, 0.1667, 0.1172], ["N", 0.8333, 0.5, 0.1172], ["N", 0.0, 0.8333, 0.1172], ["N", 1.0, 0.3333, 0.1172], ["Ga", 0.1667, 0.6667, 0.1564], ["Ga", 0.3333, 1.0, 0.1564], ["Ga", 0.1667, 0.1667, 0.1564], ["Ga", 0.3333, 0.5, 0.1564], ["Ga", 0.5, 0.8333, 0.1564], ["Ga", 0.5, 0.3333, 0.1564], ["Ga", 0.6667, 0.6667, 0.1564], ["Ga", 0.8333, 1.0, 0.1564], ["Ga", 0.6667, 0.1667, 0.1564], ["Ga", 0.8333, 0.5, 0.1564], ["Ga", 0.0, 0.8333, 0.1564], ["Ga", 1.0, 0.3333, 0.1564], ["N", 0.0, 0.5, 0.1693], ["N", 0.1667, 0.8333, 0.1693], ["N", 0.0, 0.0, 0.1693], ["N", 0.1667, 0.3333, 0.1693], ["N", 0.3333, 0.6667, 0.1693], ["N", 0.3333, 0.1667, 0.1693], ["N", 0.5, 0.5, 0.1693], ["N", 0.6667, 0.8333, 0.1693], ["N", 0.5, 0.0, 0.1693], ["N", 0.6667, 0.3333, 0.1693], ["N", 0.8333, 0.6667, 0.1693], ["N", 0.8333, 0.1667, 0.1693], ["Ga", 0.0, 0.5, 0.2086], ["Ga", 0.1667, 0.8333, 0.2086], ["Ga", 0.0, 0.0, 0.2086], ["Ga", 0.1667, 0.3333, 0.2086], ["Ga", 0.3333, 0.6667, 0.2086], ["Ga", 0.3333, 0.1667, 0.2086], ["Ga", 0.5, 0.5, 0.2086], ["Ga", 0.6667, 0.8333, 0.2086], ["Ga", 0.5, 0.0, 0.2086], ["Ga", 0.6667, 0.3333, 0.2086], ["Ga", 0.8333, 0.6667, 0.2086], ["Ga", 0.8333, 0.1667, 0.2086], ["N", 0.1667, 0.6667, 0.2215], ["N", 0.3333, 1.0, 0.2215], ["N", 0.1667, 0.1667, 0.2215], ["N", 0.3333, 0.5, 0.2215], ["N", 0.5, 0.8333, 0.2215], ["N", 0.5, 0.3333, 0.2215], ["N", 0.6667, 0.6667, 0.2215], ["N", 0.8333, 1.0, 0.2215], ["N", 0.6667, 0.1667, 0.2215], ["N", 0.8333, 0.5, 0.2215], ["N", 0.0, 0.8333, 0.2215], ["N", 1.0, 0.3333, 0.2215], ["H", 0.3333, 1.0, 0.2419], ["H", 0.1667, 0.1667, 0.2419], ["H", 0.3333, 0.5, 0.2419], ["H", 0.5, 0.8333, 0.2419], ["H", 0.6667, 0.6667, 0.2419], ["H", 0.6667, 0.1667, 0.2419], ["H", 0.8333, 0.5, 0.2419], ["H", 0.0, 0.8333, 0.2419], ["H", 1.0, 0.3333, 0.2419], ["B", 0.7018, 0.4088, 0.9426], ["B", 0.0048, 0.2031, 0.8106], ["O", 0.2153, 0.5336, 0.6462], ["O", 0.4423, 0.7167, 0.7538], ["O", 0.4707, 0.2457, 0.7991], ["O", 0.7533, 0.5495, 0.6813], ["O", 0.1901, 0.4695, 0.7651], ["O", 0.3287, 0.3996, 0.6382], ["O", 0.4989, 0.009, 0.9644], ["O", 0.8126, 0.1652, 0.9635], ["Nb", 0.147, 0.449, 0.8491], ["Nb", 0.6539, 0.0682, 0.9438], ["O", 0.3687, 0.4288, 0.8052], ["O", 0.7322, 0.1395, 0.8759], ["O", 0.0024, 0.5896, 0.8998], ["O", 0.0884, 0.2873, 0.6011], ["O", 0.001, 0.3004, 0.8676], ["O", 0.3024, 0.1195, 0.9642], ["O", 0.8747, 0.8088, 0.6422], ["Nb", 0.0459, 0.6761, 0.9369], ["O", 0.5327, 0.7404, 0.8023], ["B", 0.2809, 0.7043, 0.831], ["O", 0.1003, 0.2763, 0.7184], ["O", 0.3778, 0.3573, 0.9214], ["O", 0.4949, 0.3944, 0.6981], ["O", 0.6805, 0.8076, 0.6004], ["Nb", 0.7282, 0.2243, 0.6282], ["O", 0.8988, 0.9858, 0.884], ["O", 0.3963, 0.2124, 0.7439], ["Nb", 0.6907, 0.1368, 0.7473], ["B", 0.8492, 0.7557, 0.9397], ["O", 0.3674, 0.8533, 0.6359], ["O", 0.8393, 0.6682, 0.5994], ["O", 0.0951, 0.3407, 0.817], ["O", 0.7364, 0.7679, 0.9331], ["O", 0.1063, 0.8988, 0.8706], ["B", 0.2329, 0.4244, 0.6517], ["O", 0.2239, 0.7048, 0.9294], ["O", 0.329, 0.6788, 0.5977], ["Nb", 0.2217, 0.3347, 0.9051], ["O", 0.1898, 0.2182, 0.7688], ["O", 0.5259, 0.0107, 0.6007], ["O", 0.5958, 0.0559, 0.6444], ["O", 0.8352, 0.1877, 0.5968], ["Nb", 0.5193, 0.7817, 0.7214], ["O", 0.9564, 0.7946, 0.9216], ["O", 0.0264, 0.5622, 0.9649], ["B", 0.4858, 0.4187, 0.9403], ["O", 0.8771, 0.2486, 0.744], ["O", 0.1709, 0.3335, 0.6731], ["O", 0.7519, 0.3567, 0.6563], ["Nb", 0.6085, 0.5957, 0.688], ["O", 0.9223, 0.2706, 0.6368], ["O", 0.6428, 0.4791, 0.6401], ["O", 0.2646, 0.6016, 0.8127], ["O", 0.4632, 0.4881, 0.7593], ["Nb", 0.4592, 0.2217, 0.7099], ["B", 0.2616, 0.6085, 0.9389], ["B", 0.7273, 0.2352, 0.8922], ["O", 0.6588, 0.8786, 0.965], ["O", 0.679, 0.3315, 0.9646], ["B", 0.3033, 0.6123, 0.6992], ["O", 0.6664, 0.7333, 0.7146], ["O", 0.469, 0.4631, 0.9638], ["O", 0.2277, 0.4944, 0.9223], ["B", 0.6865, 0.8531, 0.9396], ["O", 0.1979, 0.0149, 0.6472], ["O", 0.187, 0.1787, 0.8822], ["Nb", 0.8606, 0.0887, 0.8616], ["O", 0.4315, 0.2109, 0.6512], ["O", 0.8006, 0.3743, 0.8853], ["O", 0.0291, 0.9705, 0.5995], ["O", 0.131, 0.2937, 0.9657], ["O", 0.1654, 0.8231, 0.5991], ["O", 0.6054, 0.6774, 0.6568], ["Nb", 0.0589, 0.866, 0.6263], ["B", 0.5606, 0.1964, 0.796], ["O", 0.6622, 0.9306, 0.9209], ["Nb", 0.1959, 0.6661, 0.6227], ["B", 0.7235, 0.4615, 0.6594], ["Nb", 0.7153, 0.6928, 0.6214], ["O", 0.6403, 0.2325, 0.773], ["O", 0.068, 0.1813, 0.9245], ["B", 0.4847, 0.9608, 0.6265], ["O", 0.5689, 0.11, 0.8144], ["O", 0.9691, 0.1073, 0.8307], ["B", 0.0652, 0.1704, 0.9528], ["O", 0.327, 0.631, 0.9626], ["O", 0.0001, 0.0377, 0.9632], ["O", 0.5401, 0.5121, 0.5995], ["O", 0.662, 0.304, 0.6024], ["O", 0.2158, 0.0006, 0.923], ["O", 0.3191, 0.0755, 0.6892], ["O", 0.1903, 0.6434, 0.8521], ["Nb", 0.0849, 0.9887, 0.8959], ["O", 0.8324, 0.4746, 0.9298], ["O", 0.0462, 0.534, 0.6006], ["Nb", 0.0734, 0.2915, 0.7561], ["B", 0.9636, 0.2539, 0.6115], ["Nb", 0.3906, 0.5868, 0.786], ["B", 0.8748, 0.4785, 0.9034], ["Nb", 0.4485, 0.3471, 0.6234], ["O", 0.0726, 0.7167, 0.6429], ["Nb", 0.3821, 0.3168, 0.7762], ["O", 0.8619, 0.6892, 0.9619], ["O", 0.6124, 0.202, 0.7182], ["O", 0.3505, 0.2185, 0.598], ["Nb", 0.5707, 0.9365, 0.8121], ["O", 0.628, 0.9738, 0.723], ["O", 0.9511, 0.1711, 0.7855], ["B", 0.2308, 0.9998, 0.9503], ["O", 0.2814, 0.4475, 0.8693], ["O", 0.4187, 0.5921, 0.6975], ["O", 0.1721, 0.5048, 0.7024], ["O", 0.657, 0.1908, 0.9161], ["B", 0.145, 0.3696, 0.6975], ["O", 0.6359, 0.9965, 0.7759], ["O", 0.3491, 0.7511, 0.7041], ["O", 0.3834, 0.8383, 0.8273], ["B", 0.314, 0.0966, 0.6616], ["O", 0.6995, 0.965, 0.8376], ["O", 0.6077, 0.4342, 0.9302], ["O", 0.1631, 0.8637, 0.9621]]}, "definitions": "The barrier for holes is the channel's valence edge less the insulator's, and that for electrons is the insulator's conduction edge less the channel's. By our own rule, the glass's valence edge passes over one filled level for every 20 anions, which in oxides usually puts it 0.2 to 0.7 eV under the highest, and with nitrogen can put it further. Its conduction edge passes over up to as many empty levels that are spread over fewer than ten atoms.", "run_times": ["r²SCAN and HSE06 on the channel's crystal (4 atoms): 11 s on 16 vCPUs (Intel Xeon).", "melt, quench and vibrations of the glass with PET-MAD, 6 runs (108 atoms): 1,906 to 2,306 s each on 4 vCPUs (AMD EPYC).", "r²SCAN relaxation of the glass in the DFT code, 6 runs (108 atoms): 277 to 721 s each on 16 vCPUs (AMD EPYC, Intel Xeon).", "levels of the glass in the DFT code, once with HSE06 and twice with dielectric-dependent PBE0, 6 runs (108 atoms): 418 to 646 s each on 16 vCPUs (AMD EPYC, Intel Xeon).", "melt and quench of the insulator on the channel with PET-MAD, 10 runs (291 atoms): 758 to 3,425 s each on 16 vCPUs (AMD EPYC, Intel Xeon).", "r²SCAN relaxation of the stack in the DFT code, 10 runs (381 atoms): 578 to 895 s each on 16 vCPUs (Intel Xeon)."]}